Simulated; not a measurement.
{"formula": "Na3CeU2N6", "space_group": "C2/m", "property": "effective masses", "method": {"name": "r²SCAN without spin–orbit coupling or phonons, as the bare bands' conductivity masses, averaged over each edge's carriers at 300 K", "program": "The DFT code and BoltzTraP2 26.3.1"}, "notes": ["A carrier's mass is the harmonic mean over directions.", "The distance to the next band is the least at one k-point, among the states within 0.1 eV of the edge.", "The masses are averaged over magnetic domains.", "The moments are held in their order, which a real crystal may have lost at 300 K. Another order, even of nearly the same energy, can halve or double a heavy mass.", "Values are capped at 50 mₑ. A heavier mass is only rough, and the interpolation's noise can make it far too light.", "The magnetic cell is 4 times as large as the crystal's primitive cell. That folds the bands, so the next band can be the same one, brought from another wavevector.", "In reality an actinide's 5f bands are much changed by spin–orbit coupling and by correlation, which are left out, so the figures for any edge that is made of them are only a rough guide.", "The remaining notes are on the crystal's structure and ground state.", "A partly filled 5f shell has several states in r²SCAN, and a calculation can end in one that is up to 0.1 eV per atom above the lowest, with another gap and another ranking of the magnetic orders. In our tests against measurement, r²SCAN bound U₂N₃ too strongly, by 0.12 to 0.15 eV per atom, though it had UN's formation energy right.", "The ground state's moments on uranium are the spins alone, without the orbital moments that spin–orbit coupling brings. The real moments on uranium, and their order, may be quite different, or they may vanish.", "r²SCAN puts the filled 5f levels of uranium too high and the empty ones too low, so the real gap may be much wider than r²SCAN's.", "The ground state's band edges weren't searched for again with spin–orbit coupling, so its gap with that may be too wide. The ground state's two gaps alone don't show whether spin–orbit coupling has inverted the bands.", "With spin–orbit coupling a gap in r²SCAN is usually too narrow, unless the bands are inverted, so it needn't be nearer the real one than the gap without.", "r²SCAN can choose the wrong magnetic order, or give one to a crystal that really has none."], "caution": "Some of these results are doubtful; see the notes after them.", "structure": {"cell": {"a": 15.113, "b": 3.541, "c": 6.938, "beta": 101.89}, "sites": [["Na", "2a", 0, 0, 0], ["Na", "4i", 0.3311, 0, 0.6643], ["Ce", "2c", 0, 0, 0.5], ["U", "4i", 0.3328, 0, 0.1673], ["N", "4i", 0.1591, 0, 0.6307], ["N", "4i", 0.1842, 0, 0.048], ["N", "4i", 0.4763, 0, 0.2672]], "relaxed_in": "r²SCAN", "starting_structure": "a calculated one from the Alexandria database"}, "values": {"electron_mass_mₑ": 12, "electron_masses_by_direction_mₑ": {"at 14° from [10−1]": 8.3, "at 27° from [101]": 15, "along b": 18}, "electron_density_of_states_mass_mₑ": 7.6, "effective_density_of_conduction_states_at_300_K_per_cm3": 5.2e+20, "distance_to_the_next_conduction_band_of_its_spin_eV": 0.0, "hole_mass_mₑ": 31, "hole_masses_by_direction_mₑ": {"at 21° from [10−1]": 17, "along b": 41, "at 20° from [101]": "over 50"}, "hole_density_of_states_mass_mₑ": 13, "effective_density_of_valence_states_at_300_K_per_cm3": 1.2e+21, "distance_to_the_next_valence_band_of_its_spin_eV": 0.01}, "ground_state": {"method": "r²SCAN", "program": "dft", "energy_above_hull_meV_per_atom": 4, "magnetic_order": "antiferromagnetic"}, "notes_on_the_results": {"notes": ["Holes: 16.7 mₑ at 21° from [10−1], 41.0 along b and 91 at 20° from [101], with a harmonic mean of 31.4. Their density-of-states mass, with all bands and valleys, is 13.4 mₑ. At the edge's own wavevector, the next band of its spin lies 0.11 eV lower. Among the states within 0.1 eV of the edge, that vertical distance falls to about 0.01 eV.", "The gap of these bands, 0.42 eV, is well under HSE06's, 2.41, so their edges may be other states than the real ones, or have other shapes.", "The conduction band may be cerium's 4f, which r²SCAN misplaces.", "The remaining notes are on the crystal's structure and ground state.", "In its magnetic order, a distortion shifts atoms by up to 0.05 Å, which is averaged out in the structure that is given."], "on_the_method": {"known_error": "We have no test on magnets or on bands as narrow as its electrons' and holes', whose masses depend strongly on the functional, and whose real carriers often hop as small polarons."}}, "run_times": {"this_property": ["r²SCAN single point with band energies, 6 runs (48 atoms, 160 k-points, spin-polarised): from 3.4 min (bands at 160 k-points) to 8.5 min (bands at 220 k-points) on 16 vCPUs, summing to 30 min.", "BoltzTraP2, band interpolation and Boltzmann transport (48 atoms, 54 bands, 222 irreducible k-points): 8 s on 4 vCPUs (Intel Xeon).", "Together these used 8.1 vCPU-hours."]}}